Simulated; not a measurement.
{"formula": "Hf3VIn2C2", "space_group": "P3m1", "property": "plasma frequency and Fermi velocity", "method": {"name": "r²SCAN", "program": "The DFT code and BoltzTraP2 26.3.1", "known_error": "In our tests on 28 metals, its plasma frequencies missed the measured ones by 13% in the median and were mostly too high, most of all in the magnets Fe and FeSn, at 1.7 and 2.6 times the measured."}, "notes": ["BoltzTraP2 interpolated the bands from 11849 irreducible k-points. The sums over the Fermi surface are at 300 K, without spin–orbit coupling, averaged over magnetic domains. The plasma frequency is Drude's, unscreened. All electrons are taken to have one mean free path λ, which isn't calculated. Correlations that make electrons heavier are left out.", "These are the figures of the magnetic order that is given, and can change much with that order.", "The remaining notes are on the crystal's structure and ground state.", "r²SCAN can give a metal moments that are too large, or that the real one lacks, and can choose the wrong order."], "caution": "The crystal's structure or ground state is in some doubt; see the notes after the results.", "values": {"plasma_frequency_eV": 2.92, "rms_fermi_velocity_1e5_m_per_s": 3.79, "resistivity_times_mean_free_path_1e-16_ohm_m2": 28.8, "lowest_plasma_frequency_eV": 1.24, "highest_plasma_frequency_eV": 3.46, "resistivity_times_mean_free_path_along_best_axis_1e-16_ohm_m2": 21.1, "resistivity_times_mean_free_path_along_worst_axis_1e-16_ohm_m2": 108}, "structure": {"cell": {"a": 3.265, "c": 14.426}, "sites": [["Hf", "1a", 0, 0, 0], ["Hf", "1a", 0, 0, 0.3467], ["Hf", "1b", "1/3", "2/3", 0.5177], ["V", "1b", "1/3", "2/3", 0.8488], ["In", "1a", 0, 0, 0.691], ["In", "1b", "1/3", "2/3", 0.1738], ["C", "1c", "2/3", "1/3", 0.4316], ["C", "1c", "2/3", "1/3", 0.9163]], "relaxed_in": "r²SCAN", "starting_structure": "a calculated one from the Open Quantum Materials Database"}, "ground_state": {"method": "r²SCAN", "program": "dft", "energy_above_hull_meV_per_atom": 45, "magnetic_order": "antiferromagnetic"}, "notes_on_the_results": {"notes": ["The plasma frequency is 3.46 eV in the ab plane and 1.24 along c, with a root mean square of 2.92. On their own k-mesh, these sums have 0.38 states per eV and atom at the Fermi level.", "The resistivity times λ is 21.1 × 10⁻¹⁶ Ω m² in the ab plane and 108 along c, with a harmonic mean of 28.8.", "The remaining notes are on the crystal's structure and ground state.", "In its magnetic order, a distortion shifts atoms by up to 0.01 Å, which is averaged out in the structure that is given."]}, "run_times": {"this_property": ["r²SCAN single point with band energies, 36 runs (16 atoms, 486 k-points, spin-polarised): from 2.0 min (bands at 85 k-points) to 5.7 min (bands at 658 k-points) on 16 vCPUs (AMD EPYC), summing to 2.7 h.", "BoltzTraP2, band interpolation and Boltzmann transport, 4 runs (16 atoms): from 5 s (16 bands, 224 irreducible k-points) to 18 s (18 bands, 1,545 irreducible k-points) on 4 vCPUs (AMD EPYC), summing to 36 s.", "BoltzTraP2, band interpolation and Boltzmann transport, 2 runs (16 atoms, 18 bands): 53 s (4,160 irreducible k-points) and 7.1 min (11,849 irreducible k-points) on 32 vCPUs (Intel Xeon).", "Together these used 47 vCPU-hours."]}}